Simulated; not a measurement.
{"formula": "Ba3Ti2MoO9", "space_group": "C2/m", "property": "magnetic ordering temperature, exchange couplings and magnons", "method": {"name": "r²SCAN linear response, with a classical Monte Carlo", "program": "The DFT code and UppASD 6.0.2", "known_error": "On insulators it came within a fifth of the measured ordering temperature for 10 of 16 in our first test, but within a quarter for only 3 of 11 in a second, where it gave 0.5 to 5 times the measured one."}, "notes": ["These values belong to the calculated collinear order, which may well not be the real one, and another order would have others.", "The spins are turned slightly, with all the electrons free to relax, and the energy is mapped on E = −Σ J e·e over pairs of unit vectors, so a positive J favours parallel spins.", "The response is on a k-mesh of 270 points, with 312 empty bands and a smearing of 0.1 eV.", "The response leaves out the U with which the crystal was relaxed.", "The Curie–Weiss temperature is much rougher than an ordering temperature, and can have the wrong sign where couplings compete.", "The remaining notes are on the crystal's structure and ground state.", "The gap in r²SCAN+U may be too narrow, but a U on Mo or W can also open a gap in a crystal that is really a metal.", "r²SCAN+U can choose the wrong magnetic order, or give one to a crystal that really has none.", "With a U, an order of the d orbitals can distort a crystal far more than it really does."], "caution": "Some of these results are doubtful; see the notes after them.", "values": {"neel_temperature_K": null}, "structure": {"cell": {"a": 9.897, "b": 5.672, "c": 6.98, "beta": 90.66}, "sites": [["Ba", "2a", 0, 0, 0], ["Ba", "4i", 0.3334, 0, 0.6683], ["Ti", "4i", 0.3314, 0, 0.1642], ["Mo", "2c", 0, 0, 0.5], ["O", "2b", 0, 0.5, 0], ["O", "4e", 0.25, 0.25, 0], ["O", "4i", 0.1735, 0, 0.3262], ["O", "8j", 0.0825, 0.2515, 0.6687]], "relaxed_in": "r²SCAN+U (U = 1.4 eV on Ti and 2.7 eV on Mo)", "starting_structure": "a calculated one from the Alexandria database"}, "ground_state": {"method": "r²SCAN+U", "program": "dft", "energy_above_hull_meV_per_atom": 4, "magnetic_order": "antiferromagnetic"}, "notes_on_the_results": {"notes": ["Since this calculation closes the gap, none of the figures below is given as a value.", "In this calculation it is a metal, although the ground state has a gap, so what follows are a metal's couplings and may be far from the insulator's. Its spins are Mo 1.78 μB, with what they induce around them.", "The chief couplings in meV, each with the first atom's number of such neighbours and how their spins lie: Mo–Mo +6.4 (2 at 5.67 Å, parallel), −8.9 (4 at 5.70 Å, opposed), +0.6 (2 at 6.98 Å, opposed), +1.4 (4 at 8.97 Å, parallel), −0.8 (4 at 8.99 Å, opposed), +1.7 (4 at 9.06 Å, parallel). They are chosen by strength, number and nearness, and the strongest left out is Mo–Mo +5.0 (2 at 12.18 Å, opposed).", "All of one atom's couplings add up to: Mo +56.8 meV. In such a sum each counts as positive where it favours this order. The model fades them out between 7 and 14 Å, and each sum is of the faded ones, though the chief couplings are given whole. In the model, parallel spins lie 35 meV per spin above this order, with the structure held.", "In the model this order is stable against every small turn, so no spiral, canting or other order lies lower.", "In a classical Monte Carlo (UppASD) it orders at 162 K, against 220 K in mean field. The Curie–Weiss temperature is −51 K.", "Magnons, by UppASD's linear spin-wave theory without anisotropy: their band is 80 meV wide, and long waves travel at 30 km/s in the fastest direction and 22 in the slowest. The higher magnons would be broadened by the electrons' spin flips.", "The remaining notes are on the crystal's structure and ground state.", "The crystal's relaxation began in space group P-3m1 with 15 atoms in the primitive cell, and didn't keep that symmetry."]}, "run_times": {"this_property": ["r²SCAN single point (30 atoms, 45 k-points, spin-polarised, light settings): 54 s on 16 vCPUs (AMD EPYC).", "r²SCAN single point with exchange couplings (30 atoms, 270 k-points, spin-polarised): 64 min on 32 vCPUs (AMD EPYC).", "UppASD, classical Heisenberg Monte Carlo temperature scan with the model's ground state and spin waves (2 spins and 58 couplings per cell, supercells of some thousands of spins): 15 s on 16 vCPUs (Intel Xeon).", "Together these used 34 vCPU-hours."]}}